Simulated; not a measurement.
{"material": "amorphous Sn₄₆Ga₂₉Zn₁₆Hf₉ oxide", "family": "amorphous oxide semiconductors", "design": {"base": "Sn", "second": "Zn", "second_percent": 16, "third": "Hf", "third_percent": 9, "fourth": "Ga", "fourth_percent": 29}, "nominal_atomic_percent": {"Ga": 10.76, "Hf": 3.34, "O": 62.89, "Sn": 17.07, "Zn": 5.94}, "method": "One cell of this glass, which learned potentials quenched from the melt and DFT then relaxed. One cell's values scatter about the glass's. Springs kept the hot anions from pairing. So fast a quench leaves more disorder than a real glass has, and the composition may really crystallise or unmix. VASP then calculated the cells in r²SCAN+rVV10 at one k-point, without spin. A cell counts as relaxed if no force is over 0.15 eV/Å. A learned potential proposes how the ions follow a strain or a field, and directions in which it slides are pinned. That can leave one cell's modulus a fifth too high. The moduli are Voigt's averages, an upper bound. Neighbours are counted within 1.32 times the cation's usual distance to its three nearest anions, and their means are over the cations. The mean bond length averages each kind of bond's median. The formation energy is from the elements' crystals and molecules, whose runs had their own cutoff and k-meshes, with no correction. The electrons' responses are plain r²SCAN's. The spectrum is of independent electrons on a finer mesh, with the empty bands raised by HSE06's shift. Tauc's line is fitted where α is 30,000 to 200,000 per cm, and no gap is given where it ends well below the cells' lowest transitions. The index is at 633 nm, from ε∞ in a finite field, with that spectrum's dispersion.", "check_against_measurements": {"summary": "Against measurements on dense films and bulk glasses of oxides and oxynitrides, this method's mean error, and its root-mean-square error in a change, were: density 1% low and 5% (45 cases); Young's modulus 18% low and 21% (29 cases); index 1% high and 3% (34 cases); dielectric constant κ 3% low and 37% (76 cases); Tauc gap 13% low and 23% (31 cases, and 1 with no value). Over amorphous materials of all sorts, they were 1% high and 2% for 50 bond lengths, and 1% high and 13% for 53 coordination numbers. No formation energy or thermal conductivity was compared.", "properties": {"density": {"bar": "met", "least_change_taken_as_resolved": "12%"}, "Young's modulus": {"bar": "missed, with an error in a change of 21% (23% among films), against a bar of 11% and 64% for predicting no change", "least_change_taken_as_resolved": "26%"}, "refractive index": {"bar": "missed, with an error in a change of 4.1% among films, against a bar of 3.5% and 19% for predicting no change", "least_change_taken_as_resolved": "7%"}, "dielectric constant κ": {"bar": "missed, with an error in a change of 37% (45% among films), against a bar of 15% and 90% for predicting no change", "least_change_taken_as_resolved": "57%"}, "mean bond length": {"bar": "missed, with an error in a change of 2.7% among films, against a bar of 2% and 22% for predicting no change", "least_change_taken_as_resolved": "4%"}, "mean coordination number": {"bar": "missed, with an error in a change of 13% (15% among films), against a bar of 10% and 69% for predicting no change", "least_change_taken_as_resolved": "17%"}}}, "atoms_in_the_cell": {"Ga": 12, "Hf": 3, "O": 64, "Sn": 17, "Zn": 6}, "density_g_per_cm3": 6.264, "youngs_modulus_gpa": 118.319, "mean_coordination": 5.184, "mean_bond_length_angstrom": 2.006, "formation_energy_ev_per_atom": -1.966, "bulk_modulus_gpa": 120.289, "shear_modulus_gpa": 44.279, "failures": [], "structure_from_the_learned_potential": {"cubic_cell_side_angstrom": 10.86, "positions_angstrom": {"Ga": [[4.94, 2.026, 6.975], [3.837, 0.405, 10.113], [0.825, 9.999, 6.002], [9.277, 9.263, 4.13], [8.91, 10.358, 10.014], [9.709, 6.975, 1.74], [9.9, 2.581, 4.319], [1.308, 6.71, 5.322], [5.701, 7.25, 9.579], [4.825, 0.642, 2.323], [0.529, 9.686, 1.686], [2.934, 5.656, 2.682]], "Hf": [[3.634, 5.155, 8.005], [6.301, 10.434, 8.048], [10.255, 5.489, 7.912]], "O": [[6.272, 9.002, 9.482], [6.167, 0.765, 6.393], [0.825, 6.171, 9.334], [2.668, 4.072, 1.615], [8.449, 5.028, 6.751], [7.68, 10.074, 4.696], [6.956, 5.446, 3.903], [0.88, 0.289, 0.542], [6.162, 3.22, 5.784], [10.268, 10.215, 2.975], [4.689, 10.39, 0.771], [5.193, 5.561, 6.573], [2.074, 9.473, 7.371], [3.597, 3.753, 4.154], [10.476, 9.49, 9.333], [0.748, 3.299, 10.803], [7.786, 2.673, 8.372], [9.353, 7.207, 8.357], [5.47, 9.051, 6.865], [5.405, 7.635, 0.569], [10.006, 9.343, 5.835], [4.6, 6.007, 3.273], [6.697, 0.056, 2.317], [4.147, 8.184, 4.948], [5.565, 2.33, 1.729], [8.461, 9.016, 0.369], [10.793, 5.474, 1.319], [8.049, 6.377, 1.217], [8.329, 10.445, 8.048], [7.605, 7.62, 5.684], [2.694, 6.639, 1.101], [4.081, 7.154, 8.663], [0.753, 2.715, 5.448], [10.541, 6.275, 6.016], [0.662, 2.593, 2.95], [3.392, 4.728, 10.025], [6.424, 8.311, 2.832], [0.306, 0.564, 7.278], [1.942, 4.277, 7.601], [6.508, 5.657, 9.135], [9.837, 1.131, 9.586], [0.033, 8.094, 0.886], [10.473, 3.152, 8.024], [1.542, 5.746, 3.807], [8.366, 1.984, 3.298], [9.036, 1.678, 5.68], [9.603, 4.411, 4.124], [9.226, 4.894, 9.579], [8.39, 3.225, 0.612], [2.604, 6.525, 6.635], [3.219, 1.95, 6.307], [5.888, 4.88, 0.895], [1.5, 8.488, 4.906], [1.837, 0.159, 4.784], [4.896, 0.785, 8.687], [7.376, 0.473, 10.679], [3.027, 1.302, 2.674], [2.323, 9.257, 2.128], [4.714, 10.477, 3.922], [2.843, 9.68, 9.978], [4.937, 3.501, 8.155], [9.397, 7.405, 3.541], [3.411, 1.963, 0.171], [2.183, 1.344, 8.943]], "Sn": [[9.745, 3.06, 10.035], [9.226, 1.435, 7.582], [6.272, 6.441, 2.16], [2.379, 2.157, 4.408], [6.115, 8.883, 4.774], [1.225, 10.504, 9.087], [8.678, 6.01, 4.947], [1.652, 1.993, 1.251], [4.411, 3.639, 0.594], [1.457, 2.383, 7.365], [7.528, 1.697, 1.514], [6.575, 9.486, 0.806], [6.783, 4.295, 7.571], [3.609, 8.21, 6.982], [2.935, 9.542, 3.95], [1.57, 5.279, 0.083], [5.242, 4.693, 4.76]], "Zn": [[7.638, 5.055, 10.702], [8.838, 8.484, 7.07], [3.342, 8.448, 0.614], [10.435, 7.669, 9.903], [7.345, 1.155, 4.834], [0.225, 4.586, 2.963]]}}, "structure_relaxed_by_dft": {"cubic_cell_side_angstrom": 10.841, "positions_angstrom": {"Ga": [[4.93, 2.017, 6.986], [3.824, 0.388, 10.097], [0.818, 9.993, 5.985], [9.258, 9.258, 4.117], [8.899, 10.332, 10.007], [9.692, 6.986, 1.737], [9.884, 2.571, 4.31], [1.296, 6.704, 5.298], [5.69, 7.226, 9.571], [4.816, 0.642, 2.321], [0.542, 9.677, 1.677], [2.941, 5.598, 2.694]], "Hf": [[3.602, 5.16, 7.986], [6.296, 10.423, 8.057], [10.289, 5.447, 7.882]], "O": [[6.274, 8.979, 9.477], [6.17, 0.761, 6.396], [0.855, 6.169, 9.301], [2.68, 4.037, 1.598], [8.442, 5.003, 6.742], [7.665, 10.066, 4.685], [6.952, 5.422, 3.895], [0.885, 0.299, 0.527], [6.149, 3.214, 5.777], [10.253, 10.228, 2.964], [4.675, 10.36, 0.774], [5.162, 5.562, 6.562], [2.083, 9.474, 7.353], [3.581, 3.772, 4.14], [10.457, 9.462, 9.323], [0.754, 3.295, 10.774], [7.765, 2.659, 8.375], [9.36, 7.169, 8.326], [5.452, 9.045, 6.871], [5.388, 7.613, 0.578], [9.982, 9.324, 5.83], [4.598, 6.012, 3.281], [6.692, 0.052, 2.314], [4.137, 8.163, 4.943], [5.56, 2.332, 1.712], [8.457, 9.002, 0.408], [10.756, 5.465, 1.29], [8.033, 6.371, 1.223], [8.322, 10.414, 8.039], [7.57, 7.594, 5.686], [2.697, 6.61, 1.113], [4.064, 7.137, 8.656], [0.745, 2.71, 5.44], [10.515, 6.255, 5.998], [0.65, 2.59, 2.932], [3.374, 4.716, 9.989], [6.41, 8.298, 2.833], [0.3, 0.566, 7.267], [1.883, 4.3, 7.58], [6.515, 5.643, 9.12], [9.826, 1.126, 9.579], [0.06, 8.079, 0.878], [10.447, 3.142, 8.006], [1.525, 5.726, 3.791], [8.346, 1.986, 3.285], [9.015, 1.673, 5.675], [9.572, 4.4, 4.11], [9.234, 4.892, 9.553], [8.38, 3.218, 0.613], [2.583, 6.531, 6.632], [3.213, 1.968, 6.292], [5.874, 4.876, 0.887], [1.48, 8.483, 4.872], [1.846, 0.172, 4.773], [4.894, 0.802, 8.685], [7.35, 0.47, 10.647], [3.025, 1.306, 2.67], [2.339, 9.25, 2.119], [4.712, 10.47, 3.937], [2.83, 9.641, 9.952], [4.92, 3.506, 8.159], [9.381, 7.399, 3.544], [3.412, 1.953, 0.163], [2.184, 1.341, 8.924]], "Sn": [[9.734, 3.057, 10.019], [9.202, 1.424, 7.572], [6.262, 6.424, 2.163], [2.369, 2.166, 4.395], [6.103, 8.872, 4.774], [1.217, 10.487, 9.07], [8.661, 5.995, 4.945], [1.66, 2.0, 1.243], [4.415, 3.63, 0.548], [1.454, 2.383, 7.354], [7.512, 1.691, 1.507], [6.56, 9.455, 0.824], [6.777, 4.286, 7.57], [3.607, 8.204, 6.978], [2.936, 9.528, 3.947], [1.564, 5.281, 0.082], [5.237, 4.692, 4.756]], "Zn": [[7.651, 5.054, 10.689], [8.821, 8.461, 7.069], [3.337, 8.411, 0.611], [10.408, 7.637, 9.88], [7.321, 1.17, 4.823], [0.199, 4.583, 2.939]]}}, "run_times": ["melt and quench on the learned potential PET-MAD-S 1.6 (with VASP's single points, to correct its pressure), 6 runs (97 to 102 atoms): 1,938 to 6,795 s each on 16 vCPUs (AMD EPYC, Intel Xeon).", "r²SCAN+rVV10 relaxation in VASP, 6 runs (97 to 102 atoms): 887 to 4,970 s each on 16 vCPUs (AMD EPYC, Intel Xeon).", "r²SCAN response to a field in VASP, 4 runs (97 to 102 atoms): 1,161 to 4,110 s each on 16 vCPUs (AMD EPYC, Intel Xeon).", "r²SCAN+rVV10 force constants in VASP, 4 runs (97 to 102 atoms): 1,932 to 11,087 s each on 16 vCPUs (AMD EPYC, Intel Xeon).", "r²SCAN+rVV10 elastic constants in VASP, 6 runs (97 to 102 atoms): 3,012 to 7,958 s each on 16 vCPUs (AMD EPYC).", "HSE06 levels in VASP, 4 runs (97 to 102 atoms): 243 to 370 s each on 16 vCPUs (AMD EPYC, Intel Xeon).", "r²SCAN optical spectrum in VASP, 4 runs (97 to 102 atoms): 1,784 to 3,222 s each on 16 vCPUs (AMD EPYC)."]}